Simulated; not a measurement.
{"formula": "Ti4TaBi", "space_group": "P-1", "property": "magnetic ground state among collinear orders", "method": {"name": "r²SCAN", "program": "dft", "known_error": "On metals with no moment on V to Ni or in an f shell in our tests, it told rightly whether a magnet has a net moment or is an antiferromagnet in 4 of 7, gave moments to 7 of 18 that have no magnetic order, and made weak magnets' moments several times too large. Its competing phases and elements may have used any of our builds. Put on one zero, their energies agreed within 0.13 meV per atom in nine of ten, but about one magnetic run in fifty ended in another state."}, "notes": ["The moments are spins alone, and a site's is that within a sphere whose radius is about 0.4 of its atom's shortest bond.", "A label such as Ti1 counts that element's sites, in the structure's order.", "The values with spin–orbit coupling rest on a further run, with no atom moved and the spins started along c. All the others leave it out.", "The polarisation is averaged over about 0.1 eV.", "r²SCAN can give a metal moments that are too large, or that the real one lacks, and can choose the wrong order."], "caution": "Some of these results are doubtful; see the notes after them.", "structure": {"cell": {"a": 5.578, "b": 6.577, "c": 7.282, "alpha": 103.54, "beta": 108.67, "gamma": 106.39}, "sites": [["Ti", "2i", 0.2004, 0.3397, 0.2191], ["Ti", "2i", 0.2182, 0.8705, 0.2347], ["Ti", "2i", 0.2393, 0.5525, 0.9227], ["Ti", "2i", 0.2494, 0.7132, 0.5968], ["Ta", "2i", 0.2705, 0.0465, 0.9351], ["Bi", "2i", 0.306, 0.2455, 0.6065]], "relaxed_in": "r²SCAN", "starting_structure": "a calculated one from the Alexandria database"}, "values": {"magnetic_order": "ferrimagnetic", "kind_of_order_is_decided_in_this_method": false, "net_moment_μB_per_formula_unit": 1.94, "magnetisation_T": 0.2, "site_moments_μB": {"Ti1": -0.64, "Ti2": 0.82, "Ti3": 0.42, "Ti4": 1.03, "Ta": -0.13, "Bi": -0.04}, "spin_polarisation_at_fermi_level_percent": 5, "with_spin_orbit": {"sizes_of_spin_moments_μB": {"Ti": {"from": 0.43, "to": 1.03}}, "net_spin_moment_μB_per_formula_unit": 1.96}, "without_it_on_the_same_k_points": {"sizes_of_spin_moments_μB": {"Ti": {"from": 0.43, "to": 1.03}}, "net_spin_moment_μB_per_formula_unit": 1.94}, "list_of_orders": [{"order": "the ground state's order (spins opposed in all of the Ti1–Ti3 pairs at 2.70 Å, none of the Ti2–Ti3 pairs at 2.76 Å, none of the Ti3–Ti4 pairs at 2.82 Å, none of the Ti2–Ti3 pairs at 2.86 Å and all of the Ti1–Ti2 pairs at 3.06 Å)", "energy_meV_per_magnetic_atom": 0}, {"order": "spins opposed in none of the Ti1–Ti3 pairs at 2.70 Å, all of the Ti2–Ti3 pairs at 2.76 Å, all of the Ti3–Ti4 pairs at 2.82 Å, all of the Ti2–Ti3 pairs at 2.86 Å and all of the Ti1–Ti2 pairs at 3.06 Å", "energy_meV_per_magnetic_atom": 10.6}, {"order": "spins opposed in all of the Ti2–Ti3 pairs at 2.76 Å, none of the Ti3–Ti4 pairs at 2.82 Å and none of the Ti2–Ti3 pairs at 2.86 Å (0.3 to 1.0 μB on only 3/4 of the Ti)", "energy_meV_per_magnetic_atom": 26}]}, "ground_state": {"method": "r²SCAN", "program": "dft", "energy_above_hull_meV_per_atom": 79}, "notes_on_the_results": {"notes": ["A second start reached a lower form with another magnetic state, so the kind of order isn't decided.", "By their coarse meshes of k-points, the list's energies can be several meV off.", "Started from a learned potential's guess instead, DFT relaxes the crystal into another form, with space group P2_1/m and 18.53 Å³ per atom, which is 59 meV per atom lower, and which the energy above the hull doesn't count. That form is antiferromagnetic, with moments of up to 0.97 μB within atomic spheres.", "The magnetic order is undecided, since the lowest states are too close to rank with confidence. One of them has opposed spins and no net moment, and the values are for another. Spins are parallel out to 3.02 Å, and opposed in all of the Ti1–Ti2 pairs at 3.06 Å and in all of the Ti1–Ti4 pairs at 3.09 Å. That leaves out the Ti atoms with smaller moments.", "This is the lowest state found from 51 collinear starts. The list's distances and energies, per magnetic atom, are from rougher runs with fewer k-points, on the structure relaxed from parallel spins. Some spins of a parallel start turned over by themselves, so there is no relaxed parallel state to compare with. The list leaves out further states, from +29 up. The atoms that count as magnetic here are 3/4 of the Ti."]}}